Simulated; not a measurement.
{"formula": "CoPt", "space_group": "R-3m", "property": "relaxed structure and formation energy", "method": {"name": "r²SCAN", "program": "dft", "known_error": "On magnetic metals in our tests, it missed measured formation enthalpies by 0.08 eV per atom and volumes by 2% on average. Its competing phases and elements may have used any of our builds. Put on one zero, their energies agreed within 0.13 meV per atom in nine of ten, but about one magnetic run in fifty ended in another state."}, "notes": ["A learned potential took the relaxation's first steps, and DFT finished it. No distortion of lower symmetry was looked for, except any that an order of spins or orbitals brings, so the crystal may be unstable against one.", "The values with spin–orbit coupling rest on a further run, with no atom moved and the spins started along c. All the others leave it out.", "The hull is built from a list of measured and predicted phases of these elements, in the same method. Most of those were relaxed by a learned potential and then loosely by DFT, which in a few left the potential's cell as it was.", "In our tests the cohesive energies of 22 transition metals missed by 0.4 eV per atom on average, and a compound carries its elements' errors in proportion.", "The states at the Fermi level are averaged over about 0.1 eV.", "The formation energy is relative to ferromagnetic fcc Co (lower in r²SCAN than its usual form) and fcc Pt.", "The relaxed crystal is itself among the listed phases, one from the Materials Project.", "r²SCAN puts the magnetic metals Cr, Fe and Co too low in energy beside many of their compounds, so one that has been made can seem unstable, most of all where that element is among its competing phases. In our tests, the formation energies of CoSb, Co₂P, Zr₂Co, HfCo₂, FeGe, FeSi and Cr₃Si lay about 0.1 to 0.2 eV per atom above measured ones, but those of Pt's alloys with Cr or Fe (CrPt₃, FePt, FePt₃ and Fe₃Pt) lay about as far below.", "r²SCAN can give a metal moments that are too large, or that the real one lacks, and can choose the wrong order."], "structure": {"cell": {"a": 2.686, "c": 12.856}, "sites": [["Co", "3a", 0, 0, 0], ["Pt", "3b", 0, 0, 0.5]], "relaxed_in": "r²SCAN", "before_relaxation": {"source": "a calculated one from the Materials Project", "space_group": "R-3m", "cell": {"a": 2.693, "c": 12.827}, "sites": [["Co", "3a", 0, 0, 0], ["Pt", "3b", 0, 0, 0.5]]}}, "values": {"formation_energy_eV_per_atom": -0.051, "energy_above_hull_meV_per_atom": 87, "cohesive_energy_eV_per_atom": 5.25, "band_gap_eV": 0.0, "states_at_fermi_level_per_eV_per_atom": 0.87, "unenhanced_sommerfeld_coefficient_mJ_per_K2_per_mol_of_atoms": 2.06, "density_g_per_cm3": 15.75, "volume_Å3_per_atom": 13.39, "magnetic_order": "ferromagnetic", "kind_of_order_is_decided_in_this_method": true, "net_moment_μB_per_formula_unit": 2.24, "formation_energy_with_spin_orbit_eV_per_atom": -0.045, "band_gap_with_spin_orbit_eV": 0.0, "states_at_fermi_level_with_spin_orbit_per_eV_per_atom": 0.89, "dimensions_of_bonding": 3, "is_polar": false, "nearest_neighbours_Å": {"Co–Pt": 2.64}, "neighbours": {"Co": "6 Pt at 2.64 Å and 6 Co at 2.69 Å [cuboctahedron]", "Pt": "6 Co at 2.64 Å and 6 Pt at 2.69 Å [cuboctahedron]"}, "lowest_mixture_of_other_formulas": [{"formula": "CoPt2", "space_group": "I4/mmm", "share_of_atoms": 0.6, "formation_energy_eV_per_atom": -0.152, "structure_is_from": "Alexandria"}, {"formula": "Co3Pt", "space_group": "P6_3/mmc", "share_of_atoms": 0.4, "formation_energy_eV_per_atom": -0.117, "structure_is_from": "the Materials Project"}], "energy_above_that_mixture_meV_per_atom": 87}, "measured": ["Measured on PtCo (phase not stated): band gap 0 eV (metallic, no gap).", "Measured on CoPt (P4/mmm): band gap 0 eV (metallic, no gap).", "Measured on PtCo (P4/mmm): density 15.5 g/cm³ (equiatomic permanent-magnet alloy).", "Measured on PtCo (phase not stated): density 15.74 g/cm³ (annealed, partially ordered).", "Measured on CoPt (P4/mmm): formation enthalpy -25 kJ/mol (thermochemical compilation).", "Measured on CoPt (P4/mmm): saturation moment per atom 1.2 μB (magnetization).", "Measured on CoPt (L1_0, P4/mmm): saturation moment per atom 0.95 μB (sample only partially ordered, neutron diffraction).", "Measured on CoPt (P4/mmm): volume 13.34 Å³/atom (diffraction)."], "notes_on_the_results": {"notes": ["Another structure of this formula, a measured one (COD 1525472) in space group P4/mmm, lies 85 meV per atom below the crystal. That structure has a formation energy of −0.136 eV per atom and 13.3 Å³ per atom, and is listed with 2 atoms in its primitive cell. On its own mesh of k-points, that structure's gap is zero in r²SCAN."]}, "run_times": {"relaxation_and_ground_state": ["The learned potential PET-OMat, first guess at the structure, which DFT may not use (2 atoms): 8 s on 4 vCPUs (AMD EPYC).", "r²SCAN single point, 7 runs: from 8 s (2 atoms, 2,048 k-points, light settings) to 40 s (8 atoms, 512 k-points, spin-polarised, light settings) on 4 vCPUs (Intel Xeon), summing to 2.3 min.", "r²SCAN single point, 4 runs (8 atoms, 512 k-points, spin-polarised, light settings): 20 to 28 s each on 16 vCPUs (Intel Xeon), summing to 95 s.", "r²SCAN relaxation, 2 runs (spin-polarised): 24 s (2 atoms, 4,000 k-points, 5 steps) and 38 s (4 atoms, 784 k-points, 6 steps) on 4 vCPUs (Intel Xeon).", "r²SCAN relaxation, 4 runs (spin-polarised): from 9 s (2 atoms, 8,788 k-points, 6 steps) to 49 s (4 atoms, 4,563 k-points, 5 steps) on 16 vCPUs, summing to 2.2 min.", "r²SCAN single point (4 atoms, 1,024 k-points, spin-polarised, light settings): 50 s on 4 vCPUs (Intel Xeon).", "r²SCAN single point with band energies (2 atoms, 8,788 k-points, bands at 739 k-points, spin-polarised): 43 s on 4 vCPUs (Intel Xeon).", "r²SCAN single point with density of states (2 atoms, 5,324 k-points, spin-polarised): 43 s on 4 vCPUs (Intel Xeon).", "r²SCAN+SOC single point with density of states (2 atoms, 5,324 k-points): 10 s on 16 vCPUs (AMD EPYC).", "Together these used 86 vCPU-minutes."]}}